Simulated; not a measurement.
{"material": "Au(001) on HfO₂(111) (baddeleyite structure)", "family": "metal films on oxides and halides", "design": {"metal": "Au(001)", "substrate": "HfO2(111)"}, "interface": "Au(001) on HfO₂(111) (baddeleyite structure)", "metal_structure": "fcc", "model": "A clean film on a clean face, at 0 K. It is strained to a common cell with at least six of its atoms to a layer, and never to a smaller one or a multiple of that, even where the two lattices match, so it usually meets the face at many different sites. The work of adhesion is the work to part them, or twice the metal's surface energy if that is less. The contact angle follows from it by the Young–Dupré equation.", "method": "r²SCAN+rVV10 with PAW at 450 eV, in the DFT code. The learned potential PET-MAD searched for the face's reconstruction and the film's placing, and DFT relaxed the lowest that it found, with the ceramic's lower half held and the film's outer layers rigid. There is no dipole correction. Each material's crystal and surface energy, and an insulator's band edges, were calculated once beforehand, and aren't among this design's timed runs.", "check_against_measurements": {"summary": "The work of adhesion was compared with published wetting, mostly read at second hand (Harding 1970, Ogino 1973, Li 1992, Gladkikh 2015, and others). Nearly all is of liquid drops, whose works were divided by 0.78, the median ratio of the liquids' measured tensions to the calculated surface energies. On 46 pairs, changes were 0.73 J/m² off, against 0.84 for predicting none, but changes of substrate alone were no better than predicting none, and Fe, Co and Ni on silica came out about 1 J/m² too low. So the least change is supported only for a change of metal. A single contact angle, fitted to all pairs, does better, at 0.60. Pairs that reacted in the laboratory were left out, though some are allowed here, such as Ti on MgO. The angle was not scored, and the height and the barrier are unchecked. Three pairs that were found later, on Y₂O₃ and BaTiO₃, were missed by 0.4 to 0.6 J/m², and leave those figures nearly as they are. Only 16 of the listed crystals were compared, so the rest are unchecked, as are films of Sb, Bi and compounds.", "properties": {"work of adhesion": {"bar": "missed, with an error in a change of 0.73 J/m² where at most 0.45 was allowed, and 73% of signs right where 80% were needed", "least_change_taken_as_resolved": "0.8 J/m²"}}, "failed": {"a work of adhesion's change between two substrates": "an error in a change of 0.68 J/m², against a bar of 0.45 and 0.60 for predicting no change"}}, "work_of_adhesion_J_per_m2": 0.74, "work_to_part_J_per_m2": 0.74, "work_to_part_before_sides_relax_J_per_m2": 0.85, "work_to_part_by_PET_MAD_J_per_m2": 0.24, "contact_angle_degrees": 118, "metal_surface_energy_J_per_m2": 1.39, "ceramic_surface_energy_mean_of_both_faces_J_per_m2": 1.7, "first_layer_above_highest_ceramic_atom_angstrom": 2.03, "first_layer_to_nearest_ceramic_atom": {"Au–O": {"least_angstrom": 2.33, "mean_angstrom": 2.78}, "Au–Hf": {"least_angstrom": 3.12, "mean_angstrom": 3.43}}, "area_angstrom2": 97.4, "film_principal_strains": [0.0053, -0.0396], "angle_as_laid_between_film_shortest_in_plane_bond_and_face_shortest_repeat_degrees": 11.4, "k_mesh": [3, 2, 1], "electron_barrier_with_HSE06_edges_eV": 2.3, "ceramic_HSE06_gap_on_its_mesh_eV": 5.71, "barrier_range_over_the_middle_atoms_eV": 0.98, "barrier_definition": "The bulk's HSE06 conduction edge, lined up on the electrostatic potential at the slab's middle atoms, less the slab's r²SCAN+rVV10 Fermi level. The range is the span of those atoms' line-ups. That span is between single sites of a thin, relaxed slab, and isn't the mean's error. In 101 test designs the innermost atoms alone moved the mean by at most about 0.25 eV.", "bulk_HSE06_and_r2SCAN_edges_seconds_on_16_CPUs": 60, "structure_relaxed_by_PET_MAD": {"cell_angstrom": [[4.165, 6.702, 0.0], [-10.368, 6.702, 0.0], [0.0, 0.0, 27.369]], "elements": ["O", "O", "O", "O", "O", "O", "O", "O", "Hf", "Hf", "Hf", "Hf", "Hf", "Hf", "Hf", "Hf", "O", "O", "O", "O", "O", "O", "O", "O", "O", "O", "O", "O", "O", "O", "O", "O", "Hf", "Hf", "Hf", "Hf", "Hf", "Hf", "Hf", "Hf", "O", "O", "O", "O", "O", "O", "O", "O", "O", "O", "O", "O", "O", "O", "O", "O", "Hf", "Hf", "Hf", "Hf", "Hf", "Hf", "Hf", "Hf", "O", "O", "O", "O", "O", "O", "O", "O", "Au", "Au", "Au", "Au", "Au", "Au", "Au", "Au", "Au", "Au", "Au", "Au", "Au", "Au", "Au", "Au", "Au", "Au", "Au", "Au", "Au", "Au", "Au", "Au", "Au", "Au", "Au", "Au", "Au", "Au", "Au", "Au", "Au", "Au", "Au", "Au", "Au", "Au", "Au", "Au", "Au", "Au", "Au", "Au", "Au", "Au", "Au", "Au"], "positions_angstrom": [[-7.062, 10.242, 5.5], [-3.96, 3.54, 5.5], [-1.061, 2.864, 5.762], [-4.162, 9.566, 5.762], [1.013, 5.406, 5.832], [-6.254, 5.406, 5.832], [-2.454, 6.222, 6.024], [-5.556, 12.924, 6.024], [2.962, 5.24, 6.432], [-4.305, 5.24, 6.432], [-0.739, 4.831, 6.506], [-3.841, 11.533, 6.506], [-6.043, 9.004, 6.684], [-2.942, 2.302, 6.684], [0.366, 1.568, 6.77], [-2.735, 8.27, 6.77], [-4.638, 7.376, 7.08], [2.629, 7.376, 7.08], [-7.951, 8.268, 7.152], [-0.684, 8.268, 7.152], [-5.757, 10.79, 7.614], [-2.656, 4.088, 7.614], [0.294, 3.426, 7.744], [-2.807, 10.128, 7.744], [-0.493, 5.786, 8.302], [-7.76, 5.786, 8.302], [2.439, 5.121, 8.471], [-4.828, 5.121, 8.471], [0.431, 0.906, 8.705], [-2.67, 7.608, 8.705], [-6.028, 8.54, 8.887], [1.239, 8.54, 8.887], [-7.93, 7.572, 9.251], [-0.664, 7.572, 9.251], [-4.538, 7.081, 9.336], [2.729, 7.081, 9.336], [0.58, 4.411, 9.484], [-6.686, 4.411, 9.484], [-6.38, 10.622, 9.619], [-3.272, 3.917, 9.626], [-8.239, 9.65, 9.959], [-0.971, 9.656, 9.964], [-1.268, 3.869, 10.174], [-4.372, 10.577, 10.158], [0.875, 6.353, 10.358], [-6.39, 6.354, 10.357], [-6.544, 12.421, 10.53], [-3.456, 5.712, 10.543], [-4.254, 8.06, 11.114], [-1.149, 1.358, 11.121], [-8.523, 7.427, 11.25], [-1.279, 7.437, 11.24], [-6.358, 9.96, 11.722], [-3.257, 3.224, 11.727], [0.707, 4.098, 11.781], [-2.401, 10.812, 11.777], [-1.211, 3.197, 12.131], [-4.308, 9.896, 12.091], [-8.246, 9.236, 12.145], [-0.981, 9.236, 12.163], [-3.177, 6.652, 12.338], [4.078, 6.652, 12.332], [0.358, 6.208, 12.381], [-6.906, 6.229, 12.386], [-1.495, 5.277, 12.71], [-4.59, 11.982, 12.765], [2.31, 6.078, 12.992], [-4.967, 6.085, 12.982], [0.27, 1.897, 13.075], [-2.864, 8.626, 13.074], [-7.191, 7.968, 13.364], [0.016, 7.913, 13.368], [-7.774, 14.316, 15.596], [-5.683, 17.63, 15.494], [-8.402, 17.046, 15.403], [-11.154, 16.592, 15.542], [-6.396, 20.4, 15.567], [-9.15, 19.791, 15.546], [-11.93, 19.286, 15.551], [-14.707, 18.728, 15.525], [-9.759, 22.661, 15.528], [-12.544, 22.176, 15.452], [-5.014, 14.838, 15.619], [-2.952, 18.224, 15.537], [-6.021, 13.141, 17.689], [-3.949, 16.521, 17.666], [-6.725, 15.981, 17.683], [-9.491, 15.421, 17.665], [-4.643, 19.316, 17.67], [-7.398, 18.76, 17.643], [-10.159, 18.196, 17.707], [-12.954, 17.641, 17.664], [-8.092, 21.553, 17.658], [-10.86, 20.982, 17.635], [-13.619, 20.439, 17.62], [-11.558, 23.729, 17.608], [-7.755, 14.287, 19.819], [-5.672, 17.638, 19.819], [-8.442, 17.08, 19.819], [-11.211, 16.521, 19.819], [-6.359, 20.431, 19.819], [-9.128, 19.872, 19.819], [-11.898, 19.314, 19.819], [-14.667, 18.755, 19.819], [-9.815, 22.665, 19.819], [-12.584, 22.106, 19.819], [-4.986, 14.846, 19.819], [-2.903, 18.197, 19.819], [-6.027, 13.17, 21.869], [-3.944, 16.521, 21.869], [-6.714, 15.963, 21.869], [-9.483, 15.404, 21.869], [-4.631, 19.314, 21.869], [-7.4, 18.755, 21.869], [-10.17, 18.197, 21.869], [-12.939, 17.638, 21.869], [-8.087, 21.548, 21.869], [-10.856, 20.989, 21.869], [-13.625, 20.431, 21.869], [-11.543, 23.782, 21.869]]}, "structure_relaxed_by_DFT": {"cell_angstrom": [[4.165, 6.702, 0.0], [-10.368, 6.702, 0.0], [0.0, 0.0, 27.369]], "elements": ["O", "O", "O", "O", "O", "O", "O", "O", "Hf", "Hf", "Hf", "Hf", "Hf", "Hf", "Hf", "Hf", "O", "O", "O", "O", "O", "O", "O", "O", "O", "O", "O", "O", "O", "O", "O", "O", "Hf", "Hf", "Hf", "Hf", "Hf", "Hf", "Hf", "Hf", "O", "O", "O", "O", "O", "O", "O", "O", "O", "O", "O", "O", "O", "O", "O", "O", "Hf", "Hf", "Hf", "Hf", "Hf", "Hf", "Hf", "Hf", "O", "O", "O", "O", "O", "O", "O", "O", "Au", "Au", "Au", "Au", "Au", "Au", "Au", "Au", "Au", "Au", "Au", "Au", "Au", "Au", "Au", "Au", "Au", "Au", "Au", "Au", "Au", "Au", "Au", "Au", "Au", "Au", "Au", "Au", "Au", "Au", "Au", "Au", "Au", "Au", "Au", "Au", "Au", "Au", "Au", "Au", "Au", "Au", "Au", "Au", "Au", "Au", "Au", "Au"], "positions_angstrom": [[-7.062, 10.242, 5.5], [-3.96, 3.54, 5.5], [-1.061, 2.864, 5.762], [-4.162, 9.566, 5.762], [1.013, 5.406, 5.832], [-6.254, 5.406, 5.832], [-2.454, 6.222, 6.024], [-5.556, 12.924, 6.024], [2.962, 5.24, 6.432], [-4.305, 5.24, 6.432], [-0.739, 4.831, 6.506], [-3.841, 11.533, 6.506], [-6.043, 9.004, 6.684], [-2.942, 2.302, 6.684], [0.366, 1.568, 6.77], [-2.735, 8.27, 6.77], [-4.638, 7.376, 7.08], [2.629, 7.376, 7.08], [-7.951, 8.268, 7.152], [-0.684, 8.268, 7.152], [-5.757, 10.79, 7.614], [-2.656, 4.088, 7.614], [0.294, 3.426, 7.744], [-2.807, 10.128, 7.744], [-0.493, 5.786, 8.302], [-7.76, 5.786, 8.302], [2.439, 5.121, 8.471], [-4.828, 5.121, 8.471], [0.431, 0.906, 8.705], [-2.67, 7.608, 8.705], [-6.028, 8.54, 8.887], [1.239, 8.54, 8.887], [-7.93, 7.572, 9.251], [-0.664, 7.572, 9.251], [-4.538, 7.081, 9.336], [2.729, 7.081, 9.336], [0.58, 4.411, 9.484], [-6.686, 4.411, 9.484], [-6.37, 10.619, 9.623], [-3.267, 3.911, 9.634], [-8.243, 9.65, 9.952], [-0.978, 9.661, 9.961], [-1.269, 3.873, 10.162], [-4.372, 10.578, 10.15], [0.876, 6.354, 10.348], [-6.389, 6.355, 10.352], [-6.54, 12.419, 10.512], [-3.459, 5.708, 10.528], [-4.234, 8.07, 11.089], [-1.131, 1.367, 11.097], [-8.519, 7.42, 11.229], [-1.269, 7.442, 11.23], [-6.354, 9.943, 11.694], [-3.251, 3.198, 11.705], [0.699, 4.091, 11.757], [-2.414, 10.801, 11.77], [-1.215, 3.19, 12.142], [-4.313, 9.886, 12.1], [-8.25, 9.24, 12.124], [-0.976, 9.242, 12.182], [-3.16, 6.637, 12.329], [4.092, 6.642, 12.312], [0.356, 6.19, 12.369], [-6.914, 6.212, 12.38], [-1.512, 5.272, 12.663], [-4.619, 11.98, 12.722], [2.32, 6.068, 12.928], [-4.966, 6.08, 12.93], [0.29, 1.878, 13.049], [-2.866, 8.601, 13.061], [-7.182, 7.964, 13.307], [0.031, 7.892, 13.34], [-7.778, 14.298, 15.441], [-5.671, 17.619, 15.348], [-8.396, 17.036, 15.22], [-11.152, 16.615, 15.33], [-6.409, 20.365, 15.457], [-9.157, 19.786, 15.436], [-11.921, 19.29, 15.36], [-14.695, 18.737, 15.347], [-9.74, 22.699, 15.344], [-12.503, 22.212, 15.292], [-5.016, 14.843, 15.465], [-2.938, 18.222, 15.367], [-6.016, 13.143, 17.48], [-3.944, 16.521, 17.466], [-6.732, 15.975, 17.485], [-9.497, 15.429, 17.455], [-4.639, 19.312, 17.485], [-7.405, 18.746, 17.479], [-10.172, 18.18, 17.506], [-12.949, 17.652, 17.456], [-8.093, 21.571, 17.454], [-10.858, 20.989, 17.434], [-13.61, 20.441, 17.412], [-11.547, 23.739, 17.421], [-7.76, 14.286, 19.558], [-5.678, 17.638, 19.558], [-8.447, 17.079, 19.558], [-11.216, 16.52, 19.558], [-6.364, 20.43, 19.558], [-9.134, 19.871, 19.558], [-11.903, 19.313, 19.558], [-14.672, 18.754, 19.558], [-9.82, 22.664, 19.558], [-12.589, 22.105, 19.558], [-4.991, 14.845, 19.558], [-2.908, 18.196, 19.558], [-6.032, 13.17, 21.608], [-3.95, 16.52, 21.608], [-6.719, 15.962, 21.608], [-9.488, 15.404, 21.608], [-4.636, 19.313, 21.608], [-7.405, 18.754, 21.608], [-10.175, 18.196, 21.608], [-12.944, 17.637, 21.608], [-8.092, 21.547, 21.608], [-10.861, 20.988, 21.608], [-13.631, 20.43, 21.608], [-11.548, 23.781, 21.608]]}, "run_times": ["search of a film's placings with PET-MAD (120 atoms): 95 s on 16 vCPUs (AMD EPYC).", "r²SCAN+rVV10 relaxation of a slab, 5 runs (48 to 120 atoms): 52 to 309 s each on 16 vCPUs (AMD EPYC, Intel Xeon).", "r²SCAN+rVV10 levels of a slab (120 atoms): 81 s on 16 vCPUs (AMD EPYC)."]}